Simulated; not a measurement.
{"formula": "Cs8Au3Br4", "space_group": "C2/m", "property": "band gap", "method": {"name": "HSE06, without phonons or spin–orbit coupling", "program": "dft", "known_error": "We have no test on such magnets, and in our tests on 44 magnetic insulators of 3d metals HSE06 missed the measured gap by 0.7 eV on average."}, "notes": ["Whether the gap is direct is judged in the zone of the magnetic cell, which is twice as large as the crystal's primitive cell and folds its bands.", "HSE06 with spin–orbit coupling isn't set up here for magnets.", "Spin–orbit coupling, which is left out, may change this gap.", "The remaining notes are on the crystal's structure and ground state.", "The ground state's band edges weren't searched for again with spin–orbit coupling, so its gap with that may be too wide. The ground state's two gaps alone don't show whether spin–orbit coupling has inverted the bands.", "r²SCAN+rVV10 can choose the wrong magnetic order, or give one to a crystal that really has none."], "values": {"band_gap_eV": 0.38, "gap_type": "indirect", "least_direct_gap_eV": 0.53, "band_gap_with_spin_orbit_eV": null}, "structure": {"cell": {"a": 14.39, "b": 14.409, "c": 10.131, "beta": 134.6}, "sites": [["Cs", "4g", 0, 0.2488, 0], ["Cs", "4h", 0, 0.2509, 0.5], ["Cs", "4i", 0.2496, 0, 0.4995], ["Cs", "4i", 0.2524, 0, 0.0042], ["Au", "2a", 0, 0, 0], ["Au", "4e", 0.25, 0.25, 0], ["Br", "2b", 0, 0.5, 0], ["Br", "2d", 0, 0.5, 0.5], ["Br", "4f", 0.25, 0.25, 0.5]], "relaxed_in": "r²SCAN+rVV10", "starting_structure": "a calculated one from the Alexandria database"}, "ground_state": {"method": "r²SCAN+rVV10", "program": "dft", "energy_above_hull_meV_per_atom": 79, "band_gap_eV": 0.26, "band_gap_with_spin_orbit_eV": 0.13, "magnetic_order": "antiferromagnetic"}, "notes_on_the_results": {"notes": ["The remaining notes are on the crystal's structure and ground state.", "Each spin is spread over several atoms or lies between them. The spin density's absolute value adds up to 0.93 μB per formula unit, and the moments within atomic spheres, without their signs, to 0.09. The state that counts as parallel spins has a net moment of 1.00 μB per formula unit."]}, "run_times": {"this_property": ["HSE06 single point with band energies, 3 runs (30 atoms, 4 k-points, spin-polarised): from 2.5 min (bands at 5 k-points) to 5.3 min (bands at 10 k-points) on 32 vCPUs (Intel Xeon), summing to 11 min."]}}